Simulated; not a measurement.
{"step": "MoCp(CO)2(NO)* → Mo(CO)2(NO)* + (Cp)*", "covered_by": "(Cp)*, 3 in the cell, or 1.7 a nm²", "abbreviations": {"Cp": "cyclopentadienyl, C5H5"}, "face": "Mo(110)", "about": "Part of a network of reactions for the thermal atomic layer deposition of Mo on itself. The slab was cut from the crystal at rev-vdW-DF2's lattice (a = 3.149 Å), and is 6.7 Å thick, with its lowest 50% of atoms held. In rev-vdW-DF2's tests of this slab with Cl, CO and an adatom, a finer k-mesh than the energies' moved an energy of adsorption by up to 0.03 eV (1.5%), a wider cell (where the site was the same) by 0.02 eV (0.8%), and more held layers by 0.02 eV (0.9%), where the percentages are of those energies' mean size. ", "method": "Plane-wave PAW DFT in our DFT code. rev-vdW-DF2 made the structures and vibrations, from starts that learned potentials proposed, and r²SCAN+rVV10, optB88-vdW and RPBE are single points on those structures. optB88-vdW is close kin to rev-vdW-DF2, so their agreement shows little. RPBE has no dispersion, so it binds large fragments too weakly, to the slab and to each other. A star marks what is adsorbed. Energies are electronic, with no zero-point energy unless they say so. PET-MAD ran with D3 dispersion. The slab is Mo100, with its lowest 50 atoms held, in a cell of 1.75 nm² by 25 Å, with a dipole correction. Its k-mesh is 2×2 shifted for structures and 3×3 for energies, which are extrapolated from a Gaussian smearing of 0.2 eV. Each energy had a search for lower electronic states. rev-vdW-DF2's also tested for a magnet, and the other methods have spin only where it found one. In a bond or a structure the slab's atoms are marked (s) and the layer's (l), and z is from the slab's highest atom under the layer alone. Atoms count as bonded within 1.22 times the sum of their covalent radii plus 0.1 Å, and hollows of different stacking aren't told apart. Wavenumbers are with the slab held still, so by the reduced mass the stretch of a bond to one of its atoms is too low, by up to about half where that atom is much the lighter. The layer is held still too, so the stretch of a heavy atom's bond to one of its light atoms can be several times too low. The layer's copies are spectators, and whatever the equation names is added to them. Every structure has that same count, which stay whole on the slab but are arranged anew, and its energy is taken against the layer alone, as its own search arranged it, which needn't be the lowest way. What is added can squeeze the spectators into the rest of a small cell, which can cost more than on a wide face at this coverage. Only a metal atom that is added, bare or in a complex, may bond to spectators, and not if one of its ligands is their like. Any other bond to one counts as another species, and so as another step. Whether such a layer would form, or last at a process's temperature, isn't tested here. Each reactant and product is at its lowest found, in a cell of its own with the whole layer. But MoCp(CO)2(NO)* was sought by landing the free molecule, so a lower form may lie behind a barrier. A path may pass through such a form, and the values still count from the given one.", "the_layer_alone_in_rev-vdW-DF2": {"copies_by_their_bonds": {"C to 1 Mo; C to 2 Mo (×4)": 3}}, "search": "The learned potential PET-MAD began 32 scans, tried tops in 96 further arrangements of the spectators, and refined the lowest. DFT tried 4 of its lowest paths, and a lower one may exist. Moves between sites, of the spectators too, are taken to be faster than the step.", "known_errors": ["Against 15 barriers of small molecules on Ru, Rh, Ir and NiAl, derived from measurements (three are those of functionals that match molecular beams, one of them RPBE), the mean absolute error was 0.41 eV (46% of the mean size) in rev-vdW-DF2, 0.50 (55%) in r²SCAN+rVV10, 0.35 (39%) in optB88-vdW and 0.16 (18%) in RPBE. On average rev-vdW-DF2 put the 7 from the gas 0.56 eV (77%) too low, the 5 splittings on the surface 0.29 eV (31%) too low and the 3 recombinations 0.28 eV (22%) too high. In rev-vdW-DF2, 29 differences between them of over 0.2 eV (0.87 on average) were 58% off, and 86% had the right sign. So rev-vdW-DF2 missed our pass mark (0.2 eV and 25%, with differences under 50% off and 85% right in sign). RPBE met it. Trends between faces are barely tested. No measured case had a halogen, a precursor or a large ligand, or was on Mo or a silicide.", "In all 26 whole reactions that were checked against tabulated enthalpies (of metal halides, carbonyls and RuO₄), all four methods put the way from the gaseous precursor to the film too far uphill, by a mean 1.6 to 1.9 eV a molecule (47% to 57% of the mean size). Their spread doesn't show this error, and how it's shared among the steps is unknown.", "That check is of clean faces. Among spectators only two values were checked, water's binding among O on Ru and CO's barrier to burning among O on Rh (with 0.44 of a layer, against the measured 0.5), and the mean absolute error was 0.18 eV (20% of the mean size) in rev-vdW-DF2, 0.33 (37%) in r²SCAN+rVV10, 0.18 (21%) in optB88-vdW and 0.27 (30%) in RPBE. These are too few for a pass.", "A lower arrangement may exist. A fragment that is no step's reactant has seldom had such a start.", "Of 161 random states and tops on covered faces, a search twice as long from another seed found one lower by over 0.1 eV for 29 (18%), by 1.12 eV at most, and only a higher one for 25. It found one for 1 of the 2 that had none.", "In 14 random cases with no spin in the narrower cells, VASP's r²SCAN+rVV10 gave the saddles' heights over their two ends within 0.008 eV of this program's on average (1.0% of their mean size), and 0.04 eV at worst."], "outcome": "The top is a saddle that was converged on DFT's forces, with a negative curvature along its mode. DFT relaxations from its two sides gave the structures before and after it. Those could stop at 0.05 eV/Å, so either may be a shelf and no true minimum.", "top_above_the_reactants_eV": {"covered": {"rev-vdW-DF2": 2.92, "r²SCAN+rVV10": 3.03, "optB88-vdW": 2.93, "RPBE": 3.23, "range": "0.31 eV, 10% of their mean size (0.11 eV without RPBE)"}}, "top_above_the_free_molecule_eV": {"covered": {"rev-vdW-DF2": -3.38, "r²SCAN+rVV10": -3.93, "optB88-vdW": -3.25, "RPBE": -0.05, "signs": "agree"}}, "entrance": "PET-MAD pressed the molecule through the layer onto the slab and lifted it off in several ways, and DFT relaxed only the highest point of the lowest one or two, with the height of its centre held and springs that keep its bonds from stretching far, which can raise it. A point whose layer then moved by over 0.8 Å is passed over, so the easiest way in may be lower. It lay 4.5 Å from the slab, and at -0.31 eV against the free molecule in rev-vdW-DF2. So no clear barrier over the gas was seen, but the potential may hide one further in.", "rates": {"about": "By transition-state theory, at kT/h over the highest in free energy of the top and the two sides, with no tunnelling, diffusion or count of equivalent paths. Where two fragments meet, a constant is per site, and is to be multiplied by both coverages. The adsorbate's atoms vibrate harmonically on a rigid slab, with imaginary modes and those under 50 cm⁻¹ raised to that, which understates the entropy of what is loosely bound. They leave out the layer's own vibrations and the entropy of its arrangements. The products apart have no energy here, so no rise to them is counted.", "°C": [200, 300, 400], "forward": {"rev-vdW-DF2_zero_point_change_to_the_top_eV": -0.12, "rev-vdW-DF2_prefactor_over_the_top_at_300_°C_per_s": "1.0e+13", "log10_rate_constant_per_s": {"rev-vdW-DF2": [-17.0, -11.7, -7.9], "r²SCAN+rVV10": [-18.1, -12.6, -8.8], "optB88-vdW": [-17.0, -11.7, -8.0], "RPBE": [-20.2, -14.4, -10.2], "range": [3.2, 2.7, 2.3], "range_without_RPBE": [1.1, 0.9, 0.9]}}, "from_the_gas": {"about": "Of an ideal gas that is trapped at every collision, and then either leaves or takes this step, on 15 sites a nm². It assumes a free way to where the path begins, which may be a ready hole in the layer, so the real chance may be orders of magnitude lower.", "collisions_per_site_and_s_at_10_Pa": [5100.0, 4700.0, 4300.0], "log10_chance_per_collision_if_the_way_in_is_free": {"rev-vdW-DF2": [0.0, 0.0, 0.0], "r²SCAN+rVV10": [0.0, 0.0, 0.0], "optB88-vdW": [0.0, 0.0, 0.0], "RPBE": [-5.8, -6.1, -6.3], "range": [5.8, 6.1, 6.3], "range_without_RPBE": [0.0, 0.0, 0.0]}}}, "in_rev-vdW-DF2": {"apart": {"MoCp(CO)2(NO)*": "Mo to 3 Mo; C to 3 Mo (×2); O to 2 Mo (×2); O to 1 Mo; N to 3 Mo"}, "along_the_path": {"before": {"eV_against_the_top_on_the_structures_mesh": -1.74, "parting_Mo1–C4_Å": 2.36, "bonded": "Mo to 3 Mo; C to 3 Mo (×2); O to 2 Mo; N to 3 Mo; O to 1 Mo"}, "top": {"eV_against_the_top_on_the_structures_mesh": 0.0, "parting_Mo1–C4_Å": 2.52, "bonded": "Mo to 3 Mo; C to 3 Mo (×2); O to 2 Mo; N to 3 Mo; O to 1 Mo"}, "after": {"eV_against_the_top_on_the_structures_mesh": -0.24, "parting_Mo1–C4_Å": 3.05, "bonded": "Mo to 3 Mo; C to 3 Mo (×3); H to 1 Mo; C to 1 Mo; O to 2 Mo; N to 3 Mo; O to 1 Mo"}}, "at_the_top": {"bonds_to_the_slab_Å": {"Mo1–Mo(s)": [2.73, 2.79, 2.79], "C12–Mo(s)": [2.11, 2.22, 2.33], "O13–Mo(s)": [2.14, 2.33], "C14–Mo(s)": [2.08, 2.28, 2.37], "N16–Mo(s)": [2.08, 2.26, 2.26], "O17–Mo(s)": [2.08]}, "own_bonds_Å": {"Mo1–C4": 2.52, "C2–C4": 1.46, "C4–C6": 1.42, "C6–C8": 1.41, "C2–C10": 1.43, "C8–C10": 1.41, "Mo1–C12": 2.02, "C12–O13": 1.37, "Mo1–C14": 2.12, "Mo1–O15": 2.01, "C14–O15": 1.35, "Mo1–N16": 1.98, "N16–O17": 1.38}, "bader_charge_e": -3.18, "bader_charges_e": {"Mo1": 1.31, "C2": -0.16, "C4": -0.18, "C6": -0.06, "C8": -0.0, "C10": -0.14, "C12": -0.29, "O13": -1.08, "C14": -0.26, "O15": -1.04, "N16": -0.75, "O17": -0.62}, "work_function_eV": {"the_layer_alone": 3.71, "with_it": 3.93}, "wavenumbers_cm-1": "57i 59 92 109 118 133 158 166 189 213 222 229 271 301 311 333 358 373 394 411 476 493 551 571 579 627 699 721 729 767 811 830 855 900 980 994 1036 1049 1056 1069 1090 1224 1291 1335 1399 1417 2857 2934 3072 3104 3132", "to_the_nearest_spectators_Å": ["O17–H(l) 2.07", "H9–H(l) 2.38", "H3–H(l) 2.39"]}}, "notes": ["On the clean face, the reactants are still whole on both sides of the saddle, so it only changes how they're bound."], "doubts": ["Some of these results are doubtful; see the notes after them."], "notes_on_the_results": {"doubts": ["In rev-vdW-DF2 1 of 4 starts of MoCp(CO)2(NO)* didn't stay as they were. The lowest of those became MoCpN(CO)2* + O*, 3.70 eV below the given state, which may be short-lived.", "On PET-MAD 10 of 56 starts of MoCp(CO)2(NO)* broke up, so it may split where it reaches the slab, as most of those starts put it in a ready hole in the layer. Its state is only the lowest that stayed whole."]}, "run_times": ["a search for a fragment's layers with the learned potential PET-MAD (190 atoms): 2,971 s on 16 vCPUs (AMD EPYC).", "anneals by molecular dynamics, and relaxations with a learned potential, and not DFT (130 atoms): 124 s on one shared H100.", "relaxations with a learned potential, and not DFT (130 atoms): 2 s on one shared H100.", "rev-vdW-DF2 relaxation of a slab in our DFT code, 4 runs (130 atoms): 155 to 189 s each on 16 vCPUs (AMD EPYC).", "rev-vdW-DF2 single point on a slab in our DFT code, with a search for lower electronic states, 2 runs (130 atoms): 88 to 773 s each on 16 vCPUs (AMD EPYC).", "a search for a fragment's poses with the learned potential PET-MAD (117 atoms): 1,291 s on 16 vCPUs (AMD EPYC).", "a search for a step's saddles with the learned potential PET-MAD, 2 runs (117 to 147 atoms): 3,010 to 5,377 s each on 16 vCPUs (AMD EPYC).", "a search for a fragment's poses among spectators with the learned potential PET-MAD (147 atoms): 2,170 s on 16 vCPUs (AMD EPYC).", "rev-vdW-DF2 search for a saddle and its ends in our DFT code, with the learned potential PET-MAD choosing the steps (147 atoms): 8,181 s on 16 vCPUs (AMD EPYC).", "r²SCAN+rVV10 single point on a slab in our DFT code, with a search for lower electronic states, 2 runs (130 to 147 atoms): 260 to 416 s each on 16 vCPUs (AMD EPYC).", "optB88-vdW single point on a slab in our DFT code, with a search for lower electronic states, 2 runs (130 to 147 atoms): 120 to 195 s each on 16 vCPUs (AMD EPYC, Intel Xeon).", "RPBE single point on a slab in our DFT code, with a search for lower electronic states, 2 runs (130 to 147 atoms): 71 to 115 s each on 16 vCPUs (AMD EPYC).", "a run of our DFT code that needed more memory (147 atoms): 1,067 s on 16 vCPUs (Intel Xeon).", "rev-vdW-DF2 single point on a slab in our DFT code, with a search for lower electronic states (147 atoms): 559 s on 32 vCPUs (Intel Xeon).", "rev-vdW-DF2 force constants of an adsorbate by finite differences in our DFT code, 3 runs (147 atoms): 952 to 3,806 s each on 16 vCPUs (AMD EPYC, Intel Xeon)."]}